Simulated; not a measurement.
{"formula": "C15H12F3N3", "space_group": "P-1", "property": "Bader charges", "method": {"name": "r²SCAN+rVV10, with Bader's analysis of the density", "program": "our DFT code", "known_error": "In our tests on over 100 crystals, our DFT code's and VASP's mean charges of an element differed by 0.01 e in the median, and by about 0.3 e at most, in perchlorates, where our DFT code's match a calculation with all the electrons."}, "notes": ["Sites are numbered by element in the order of the structure's list, and are given only where an element's atoms differ by 0.05 e or more.", "A Bader charge is not an oxidation state: in a salt it's usually smaller, and in an alloy it also counts how the atoms share the space.", "Our own script averages the atoms' charges, and gives any maximum of the density on a bond between two like atoms of a non-metal or metalloid to those atoms.", "The remaining notes are on the crystal's structure and ground state.", "In a crystal of molecules, the gap in r²SCAN+rVV10 was typically 35 to 45% narrower than by G₀W₀ in our tests."], "values": {"mean_charges_e": {"C": 0.28, "H": 0.06, "N": -0.96, "F": -0.67}, "charges_of_unlike_sites_e": {"C1": 1.91, "C2": 0.47, "C3": 0.64, "C4": 0.05, "C5": -0.01, "C6": -0.02, "C7": -0.01, "C8": -0.02, "C9": 0.89, "C10": -0.03, "C11": -0.05, "C12": 0.49, "C13": -0.04, "C14": -0.01, "C15": -0.02, "H1": 0.04, "H2": 0.05, "H3": 0.07, "H4": 0.04, "H5": 0.1, "H6": 0.04, "H7": 0.04, "H8": 0.05, "H9": 0.02, "H10": 0.04, "H11": 0.13, "H12": 0.05, "N1": -1.28, "N2": -0.92, "N3": -0.68}, "mean_basin_volumes_Å3": {"C": 9.4, "H": 6.6, "N": 13.8, "F": 14.6}}, "structure": {"cell": {"a": 4.668, "b": 10.914, "c": 13.532, "alpha": 111.98, "beta": 95.39, "gamma": 101.11}, "sites": [["C", "2i", 0.02, 0.0544, 0.3722], ["C", "2i", 0.0312, 0.0931, 0.7018], ["C", "2i", 0.0546, 0.6823, 0.2455], ["C", "2i", 0.1165, 0.8214, 0.3199], ["C", "2i", 0.2167, 0.8732, 0.0156], ["C", "2i", 0.2234, 0.4664, 0.186], ["C", "2i", 0.2219, 0.5914, 0.2674], ["C", "2i", 0.2652, 0.6686, 0.6676], ["C", "2i", 0.2939, 0.2818, 0.8644], ["C", "2i", 0.3857, 0.3827, 0.2077], ["C", "2i", 0.389, 0.6289, 0.3703], ["C", "2i", 0.4303, 0.8307, 0.077], ["C", "2i", 0.4453, 0.4542, 0.6092], ["C", "2i", 0.4446, 0.5795, 0.6901], ["C", "2i", 0.4851, 0.7014, 0.052], ["H", "2i", -0.0102, 0.8153, 1.0058], ["H", "2i", 0.0308, 0.6305, 0.6676], ["H", "2i", 0.1002, 0.4371, 0.1053], ["H", "2i", 0.2283, 0.9813, 0.0589], ["H", "2i", 0.2821, 0.862, 0.3926], ["H", "2i", 0.2623, 0.8561, 0.9343], ["H", "2i", 0.337, 0.7734, 0.7278], ["H", "2i", 0.3165, 0.4223, 0.5288], ["H", "2i", 0.2795, 0.6694, 0.5877], ["H", "2i", 0.3837, 0.2858, 0.1438], ["H", "2i", 0.3806, 0.6071, 0.9833], ["H", "2i", 0.3872, 0.7228, 0.4362], ["N", "2i", 0.1474, 0.3663, 0.8443], ["N", "2i", 0.2349, 0.1431, 0.7941], ["N", "2i", 0.3996, 0.0744, 0.8294], ["F", "2i", 0.1312, 0.138, 0.3264], ["F", "2i", 0.2127, 0.0843, 0.4632], ["F", "2i", 0.2326, 0.9156, 0.5969]], "relaxed_in": "r²SCAN+rVV10", "starting_structure": "a measured one from the Crystallography Open Database"}, "ground_state": {"method": "r²SCAN+rVV10", "program": "our DFT code", "energy_above_hull_meV_per_atom": 312, "magnetic_order": "none"}, "notes_on_the_results": {"notes": ["The remaining notes are on the crystal's structure and ground state.", "Its volume ends 9% smaller than in the measured structure from which it began. The calculation leaves out thermal and zero-point expansion."]}, "run_times": {"this_property": ["Our DFT code, r²SCAN+rVV10 single point with Bader charges (66 atoms, 90 k-points): 74 s on 16 vCPUs (Intel Xeon)."]}}